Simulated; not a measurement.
{"material": "amorphous Zn₇₂In₂₃W₅ oxide", "family": "amorphous oxide semiconductors", "design": {"base": "Zn", "second": "W", "second_percent": 5, "third": "In", "third_percent": 23, "fourth": null, "fourth_percent": 0}, "nominal_atomic_percent": {"In": 10.38, "O": 54.85, "W": 2.26, "Zn": 32.51}, "method": "The learned potential PET-MAD-S 1.6 cooled 6 melts of about 97 atoms (starting temperature 2700 to 3500 K) at 59 to 77 K/ps, with its pressure corrected to DFT's, to 45% of their starting temperature, and then to 300 K in a few ps. r²SCAN+rVV10 then relaxed each glass's atoms and volume at 0 K. Springs kept the hot anions from pairing. So fast a quench leaves more disorder than a real glass has, and the composition may really crystallise or unmix. VASP then calculated the cells in r²SCAN+rVV10 at one k-point, without spin. A cell counts as relaxed if no force is over 0.15 eV/Å. A learned potential proposes how the ions follow a strain or a field, and directions in which it slides are pinned. That can leave one cell's modulus a fifth too high. The moduli are Voigt's averages, an upper bound. Neighbours are counted within 1.32 times the cation's usual distance to its three nearest anions, and their means are over the cations. The mean bond length averages each kind of bond's median. The formation energy is from the elements' crystals and molecules, whose runs had their own cutoff and k-meshes, with no correction. The electrons' responses are plain r²SCAN's. ε∞ is from our DFT code, by perturbation theory on a 3×3×3 mesh, with the cells as VASP had relaxed them. The ions' part of κ is VASP's, with Born charges from a finite field at one k-point. The spectrum is VASP's, of independent electrons on a 3×3×3 mesh, with the empty bands raised by HSE06's shift. Tauc's line is fitted where α is 30,000 to 200,000 per cm, and no gap is given where it ends well below the cells' lowest transitions. The index is at 633 nm, from our DFT code's ε∞, with that spectrum's dispersion.", "check_against_measurements": {"summary": "Against measurements on dense films and bulk glasses of oxides and oxynitrides, this method's mean error, and its root-mean-square error in a change, were: density 1% low and 5% (45 cases); Young's modulus 18% low and 21% (29 cases); index 1% high and 3% (34 cases); dielectric constant κ 3% low and 37% (76 cases); Tauc gap 13% low and 23% (31 cases, and 1 with no value). Over amorphous materials of all sorts, they were 1% high and 2% for 50 bond lengths, and 1% high and 13% for 53 coordination numbers. No formation energy or thermal conductivity was compared. Those cases had ε∞ from VASP's finite field at one k-point, so the index and κ with our DFT code's ε∞ haven't been compared with measurements.", "properties": {"density": {"bar": "met", "least_change_taken_as_resolved": "12%"}, "Young's modulus": {"bar": "missed, with an error in a change of 21% (23% among films), against a bar of 11% and 64% for predicting no change", "least_change_taken_as_resolved": "26%"}, "refractive index": {"bar": "missed, with an error in a change of 4.1% among films, against a bar of 3.5% and 19% for predicting no change", "least_change_taken_as_resolved": "7%"}, "dielectric constant κ": {"bar": "missed, with an error in a change of 37% (45% among films), against a bar of 15% and 90% for predicting no change", "least_change_taken_as_resolved": "57%"}, "mean bond length": {"bar": "missed, with an error in a change of 2.7% among films, against a bar of 2% and 22% for predicting no change", "least_change_taken_as_resolved": "4%"}, "mean coordination number": {"bar": "missed, with an error in a change of 13% (15% among films), against a bar of 10% and 69% for predicting no change", "least_change_taken_as_resolved": "17%"}}}, "density_g_per_cm3": {"mean": 6.048, "standard_error": 0.057, "cells": 6}, "youngs_modulus_gpa": {"mean": 89.135, "standard_error": 2.143, "cells": 6}, "refractive_index": {"mean": 2.148, "standard_error": 0.009, "cells": 4}, "static_dielectric_constant": {"mean": 14.901, "standard_error": 0.716, "cells": 4}, "mean_coordination": {"mean": 4.521, "standard_error": 0.03, "cells": 6}, "mean_bond_length_angstrom": {"mean": 2.023, "standard_error": 0.003, "cells": 6}, "formation_energy_ev_per_atom": {"mean": -1.656, "standard_error": 0.006, "cells": 6}, "reuss_lower_bound_on_youngs_modulus_gpa": 83.268, "neighbours": {"In": {"O": {"number": 5.367, "median_distance_angstrom": 2.15}}, "O": {"In": {"number": 1.009, "median_distance_angstrom": 2.15}, "W": {"number": 0.219, "median_distance_angstrom": 1.859}, "Zn": {"number": 2.498, "median_distance_angstrom": 1.986}}, "W": {"O": {"number": 5.385, "median_distance_angstrom": 1.859}}, "Zn": {"O": {"number": 4.195, "median_distance_angstrom": 1.986}}}, "notes_on_the_results": {"remarks": ["HSE06's highest filled and lowest empty levels at Γ, which may be a defect's, lie 2.49, 2.30, 2.55, 2.42 eV apart in the cells. It puts the six levels on each side of the gap 1.18 eV further apart, on average, than r²SCAN does.", "No Tauc gap is given, since the fitted line ends below the cells' lowest transitions.", "The cells' own indices are 2.173, 2.135, 2.140, 2.146, and those cells' mean density is 6.077 g/cm³."]}, "run_times": ["r²SCAN response to a field in our DFT code, 4 runs (95 to 101 atoms): 27 to 33 s each on one H100."]}